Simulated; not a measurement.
{"formula": "TiCoP", "space_group": "Pnma", "property": "Bader charges", "method": {"name": "r²SCAN, with Bader's analysis of the density", "program": "our DFT code", "known_error": "In our tests on over 100 crystals, our DFT code's and VASP's mean charges of an element differed by 0.01 e in the median, and by about 0.3 e at most, in perchlorates, where our DFT code's match a calculation with all the electrons."}, "notes": ["A Bader charge is not an oxidation state: in a salt it's usually smaller, and in an alloy it also counts how the atoms share the space.", "Our own script averages the atoms' charges, and gives any maximum of the density on a bond between two like atoms of a non-metal or metalloid to those atoms.", "Electrons between the atoms, as in an electride, count as an atom's unless the density has a maximum there."], "structure": {"cell": {"a": 6.001, "b": 3.532, "c": 6.789}, "sites": [["Ti", "4c", 0.0234, 0.25, 0.1791], ["Co", "4c", 0.1388, 0.25, 0.5627], ["P", "4c", 0.2678, 0.25, 0.8795]], "relaxed_in": "r²SCAN", "starting_structure": "a calculated one from the Materials Project"}, "values": {"mean_charges_e": {"Ti": 1.45, "Co": -0.21, "P": -1.24}, "mean_basin_volumes_Å3": {"Ti": 9.2, "Co": 11.1, "P": 15.6}}, "ground_state": {"method": "r²SCAN", "program": "our DFT code", "energy_above_hull_meV_per_atom": 0, "magnetic_order": "none"}, "run_times": {"this_property": ["Our DFT code, r²SCAN single point with Bader charges (12 atoms, 600 k-points): 31 s on 4 vCPUs (AMD EPYC)."]}}